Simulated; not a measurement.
{"formula": "Y2Co2Si", "space_group": "C2/c", "property": "relaxed structure and formation energy", "method": {"name": "r²SCAN", "program": "dft", "known_error": "On magnetic metals in our tests, it missed measured formation enthalpies by 0.08 eV per atom and volumes by 2% on average. Its competing phases and elements may have used one too. Put on one zero, their energies agreed within 0.13 meV per atom in nine of ten, but about one magnetic run in fifty ended in another state."}, "notes": ["A learned potential took the relaxation's first steps, and DFT finished it. No distortion of lower symmetry was looked for, except any that an order of spins or orbitals brings, so the crystal may be unstable against one.", "The hull is built from a list of measured and predicted phases of these elements, in the same method. Most of those were relaxed by a learned potential and then loosely by DFT, which in a few left the potential's cell as it was.", "In our tests the cohesive energies of 22 transition metals missed by 0.4 eV per atom on average, and a compound carries its elements' errors in proportion.", "The states at the Fermi level are averaged over about 0.1 eV.", "The formation energy is relative to hcp Y (ferromagnetic in r²SCAN, unlike the real metal; the moments lower that metal by about 40 meV per Y atom), ferromagnetic fcc Co (lower in r²SCAN than its usual form) and diamond Si.", "Our list of phases has no other structure of this formula, so none was compared.", "r²SCAN puts the magnetic metals Cr, Fe and Co too low in energy beside many of their compounds, so one that has been made can seem unstable, most of all where that element is among its competing phases. In our tests, the formation energies of CoSb, Co₂P, Zr₂Co, HfCo₂, FeGe, FeSi and Cr₃Si lay about 0.1 to 0.2 eV per atom above measured ones, but those of Pt's alloys with Cr or Fe (CrPt₃, FePt, FePt₃ and Fe₃Pt) lay about as far below.", "r²SCAN can give a metal moments that are too large, or that the real one lacks, and can choose the wrong order."], "structure": {"cell": {"a": 8.992, "b": 5.416, "c": 7.482, "beta": 103.21}, "sites": [["Y", "8f", 0.1485, 0.1409, 0.1474], ["Co", "8f", 0.1387, 0.3607, 0.5025], ["Si", "4e", 0, 0.6171, 0.25]], "relaxed_in": "r²SCAN", "before_relaxation": {"source": "a calculated one from the Alexandria database", "space_group": "C2/c", "cell": {"a": 9.2, "b": 5.405, "c": 7.317, "beta": 102.78}, "sites": [["Y", "8f", 0.1496, 0.1359, 0.1485], ["Co", "8f", 0.1304, 0.3653, 0.5033], ["Si", "4e", 0, 0.6162, 0.25]]}}, "values": {"formation_energy_eV_per_atom": -0.393, "energy_above_hull_meV_per_atom": 88, "cohesive_energy_eV_per_atom": 4.87, "band_gap_eV": 0.0, "states_at_fermi_level_per_eV_per_atom": 0.47, "unenhanced_sommerfeld_coefficient_mJ_per_K2_per_mol_of_atoms": 1.12, "density_g_per_cm3": 6.06, "volume_Å3_per_atom": 17.74, "magnetic_order": "antiferromagnetic", "kind_of_order_is_decided_in_this_method": true, "net_moment_μB_per_formula_unit": 0.0, "dimensions_of_bonding": 3, "is_polar": false, "nearest_neighbours_Å": {"Co–Co": 2.34, "Co–Si": 2.44, "Y–Co": 2.83}, "neighbours": {"Y": "6 Co at 2.83 to 2.93 Å, 4 Si (2 at 3.08, 1 at 3.24 and 1 at 3.30 Å) and 5 Y at 3.37 to 3.43 Å", "Co": "2 Co at 2.34 and 2.91 Å, 2 Si at 2.44 and 2.46 Å and 6 Y at 2.83 to 2.93 Å", "Si": "4 Co (2 at 2.44 and 2 at 2.46 Å) and 8 Y (4 at 3.08, 2 at 3.24 and 2 at 3.30 Å) [icosahedron]"}, "shortest_distances_of_other_pairs_Å": {"Si–Si": 3.95}, "lowest_mixture_of_other_formulas": [{"formula": "Y3Co8", "space_group": "Im-3m", "share_of_atoms": 0.44, "formation_energy_eV_per_atom": -0.14, "structure_is_by_analogy": true}, {"formula": "Y5Si3", "space_group": "P6_3/mcm", "share_of_atoms": 0.32, "formation_energy_eV_per_atom": -0.784, "structure_is_from": "the Materials Project"}, {"formula": "YCoSi", "space_group": "P4/nmm", "share_of_atoms": 0.24, "formation_energy_eV_per_atom": -0.702, "structure_is_by_analogy": true}], "energy_above_that_mixture_meV_per_atom": 88}, "notes_on_the_results": {"notes": ["The relaxed crystal is itself among the listed phases, one from Alexandria."]}, "run_times": {"relaxation_and_ground_state": ["The learned potential PET-OMat, first guess at the structure, which DFT may not use (10 atoms): 11 s on 4 vCPUs (AMD EPYC).", "r²SCAN single point, 5 runs (10 atoms): from 18 s (288 k-points, light settings) to 33 s (60 k-points, spin-polarised) on 4 vCPUs, summing to 2.1 min.", "r²SCAN single point, 15 runs (spin-polarised): from 13 s (10 atoms, 288 k-points, light settings) to 72 s (20 atoms, 294 k-points) on 16 vCPUs, summing to 7.1 min.", "r²SCAN relaxation (10 atoms, 240 k-points, 6 steps): 30 s on 4 vCPUs (Intel Xeon 6975P-C).", "r²SCAN relaxation, 3 runs (spin-polarised): from 31 s (10 atoms, 245 k-points, 6 steps) to 57 s (20 atoms, 120 k-points, 9 steps) on 16 vCPUs (AMD EPYC), summing to 2.1 min.", "r²SCAN single point, 4 runs (spin-polarised, light settings): from 59 s (20 atoms, 120 k-points) to 2.2 min (10 atoms, 288 k-points) on 16 vCPUs (AMD EPYC), summing to 5.8 min.", "r²SCAN single point with band energies (10 atoms, 576 k-points, bands at 648 k-points, spin-polarised): 70 s on 16 vCPUs (AMD EPYC).", "Together these used 4.5 vCPU-hours."]}}